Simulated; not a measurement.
{"formula": "ZnV4(PO4)6", "space_group": "P-1", "property": "band gap", "method": {"name": "HSE06, without phonons or spin–orbit coupling", "program": "dft", "known_error": "In our tests on seven magnetic oxides of Ti or V, HSE06's gap was 0.9 to 2.2 eV wider than the measured one."}, "notes": ["Whether the gap is direct is judged in the zone of the magnetic cell, which is twice as large as the crystal's primitive cell and folds its bands.", "Excitations within a partly filled d shell can absorb light far below this gap.", "The remaining notes are on the crystal's structure and ground state.", "r²SCAN+U can choose the wrong magnetic order, or give one to a crystal that really has none.", "A U can give moments to a compound with one d electron that really has none, as it does the metal SrVO₃, and VO₂, whose ions really pair."], "structure": {"cell": {"a": 6.153, "b": 8.151, "c": 9.34, "alpha": 109.66, "beta": 105.72, "gamma": 101.8}, "sites": [["Zn", "1a", 0, 0, 0], ["V", "2i", 0.058, 0.7163, 0.5216], ["V", "2i", 0.3725, 0.4779, 0.1162], ["P", "2i", 0.1133, 0.6103, 0.8385], ["P", "2i", 0.2082, 0.1615, 0.7559], ["P", "2i", 0.3797, 0.2443, 0.3463], ["O", "2i", 0.0059, 0.1923, 0.6418], ["O", "2i", 0.0789, 0.5453, 0.6525], ["O", "2i", 0.0983, 0.5108, 0.1468], ["O", "2i", 0.1482, 0.8101, 0.9102], ["O", "2i", 0.1956, 0.9627, 0.6966], ["O", "2i", 0.2125, 0.2322, 0.9344], ["O", "2i", 0.2326, 0.2976, 0.4569], ["O", "2i", 0.2522, 0.0544, 0.2146], ["O", "2i", 0.3285, 0.5572, 0.9224], ["O", "2i", 0.3678, 0.7272, 0.5369], ["O", "2i", 0.4191, 0.3852, 0.2728], ["O", "2i", 0.4476, 0.2816, 0.762]], "relaxed_in": "r²SCAN+U (U = 1 eV on V)", "starting_structure": "a calculated one from the Materials Project"}, "values": {"band_gap_eV": 2.73, "gap_type": "indirect", "least_direct_gap_eV": 2.81, "sizes_of_the_largest_moments_within_atomic_spheres_μB": {"V": 0.8}}, "ground_state": {"method": "r²SCAN+U", "program": "dft", "energy_above_hull_meV_per_atom": 34, "band_gap_eV": 1.14, "magnetic_order": "antiferromagnetic"}, "run_times": {"this_property": ["HSE06 single point with band energies (70 atoms, 6 k-points, bands at 6 k-points, spin-polarised): 93 s on 32 vCPUs (Intel Xeon)."]}}